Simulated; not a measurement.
{"material": "amorphous Zr₇₈Ta₂₂ oxide", "family": "amorphous high-κ oxides", "design": {"base": "Zr", "second": "Ta", "second_percent": 22, "third": null, "third_percent": 0, "fourth": null, "fourth_percent": 0, "nitrogen": 0}, "nominal_atomic_percent": {"O": 67.85, "Ta": 7.07, "Zr": 25.08}, "method": "One cell of this glass, which learned potentials quenched from the melt and DFT then relaxed. One cell's values scatter about the glass's. Springs kept the hot anions from pairing. So fast a quench leaves more disorder than a real glass has, and the composition may really crystallise or unmix. VASP then calculated the cells in r²SCAN+rVV10 at one k-point, without spin. A cell counts as relaxed if no force is over 0.15 eV/Å. A learned potential proposes how the ions follow a strain or a field, and directions in which it slides are pinned. That can leave one cell's modulus a fifth too high. The moduli are Voigt's averages, an upper bound. Neighbours are counted within 1.32 times the cation's usual distance to its three nearest anions, and their means are over the cations. The mean bond length averages each kind of bond's median. The formation energy is from the elements' crystals and molecules, whose runs had their own cutoff and k-meshes, with no correction. The electrons' responses are plain r²SCAN's. The spectrum is of independent electrons on a finer mesh, with the empty bands raised by HSE06's shift. Tauc's line is fitted where α is 30,000 to 200,000 per cm, and no gap is given where it ends well below the cells' lowest transitions. The index is at 633 nm, from ε∞ in a finite field, with that spectrum's dispersion.", "check_against_measurements": {"summary": "Against measurements on dense films and bulk glasses of oxides and oxynitrides, this method's mean error, and its root-mean-square error in a change, were: density 1% low and 5% (45 cases); Young's modulus 18% low and 21% (29 cases); index 1% high and 3% (34 cases); dielectric constant κ 3% low and 37% (76 cases); Tauc gap 13% low and 23% (31 cases, and 1 with no value). Over amorphous materials of all sorts, they were 1% high and 2% for 50 bond lengths, and 1% high and 13% for 53 coordination numbers. No formation energy or thermal conductivity was compared.", "properties": {"density": {"bar": "met", "least_change_taken_as_resolved": "12%"}, "Young's modulus": {"bar": "missed, with an error in a change of 21% (23% among films), against a bar of 11% and 64% for predicting no change", "least_change_taken_as_resolved": "26%"}, "refractive index": {"bar": "missed, with an error in a change of 4.1% among films, against a bar of 3.5% and 19% for predicting no change", "least_change_taken_as_resolved": "7%"}, "dielectric constant κ": {"bar": "missed, with an error in a change of 37% (45% among films), against a bar of 15% and 90% for predicting no change", "least_change_taken_as_resolved": "57%"}, "Tauc gap": {"bar": "missed, with an error in a change of 23%, against a bar of 9% and 39% for predicting no change", "least_change_taken_as_resolved": "26%"}, "mean bond length": {"bar": "missed, with an error in a change of 2.7% among films, against a bar of 2% and 22% for predicting no change", "least_change_taken_as_resolved": "4%"}, "mean coordination number": {"bar": "missed, with an error in a change of 13% (15% among films), against a bar of 10% and 69% for predicting no change", "least_change_taken_as_resolved": "17%"}}}, "known_limit": "In the comparison with measurements, five of nine films with much La or Zr had a calculated κ of 1.6 to 1.8 times the measured one, though two of LaLuO₃ had a third too little. So a rise in κ that comes from adding either may not be real.", "atoms_in_the_cell": {"O": 70, "Ta": 8, "Zr": 25}, "density_g_per_cm3": 6.099, "youngs_modulus_gpa": 107.597, "mean_coordination": 6.394, "mean_bond_length_angstrom": 2.098, "formation_energy_ev_per_atom": -3.478, "static_dielectric_constant": 23.14, "refractive_index": 2.165, "tauc_gap_ev": 4.911, "bulk_modulus_gpa": 83.593, "shear_modulus_gpa": 41.851, "electronic_dielectric_constant": 4.517, "hse06_gap_between_levels_at_gamma_ev": 4.94, "failures": [], "structure_from_the_learned_potential": {"cubic_cell_side_angstrom": 11.032, "positions_angstrom": {"O": [[7.893, 10.743, 9.676], [10.258, 4.431, 3.29], [6.127, 6.803, 9.893], [4.942, 8.035, 7.295], [4.067, 10.722, 0.044], [1.947, 0.95, 1.722], [7.718, 1.347, 7.146], [10.165, 1.088, 8.836], [1.879, 6.509, 3.698], [0.021, 5.054, 5.58], [8.953, 6.486, 5.165], [7.429, 0.962, 4.111], [3.446, 8.92, 1.917], [7.889, 5.489, 3.173], [2.414, 4.222, 5.627], [5.284, 5.813, 5.07], [4.783, 8.8, 4.62], [5.867, 8.766, 0.562], [1.186, 4.274, 1.236], [6.344, 3.392, 1.743], [3.397, 5.524, 10.526], [8.659, 4.589, 6.982], [5.374, 5.147, 7.978], [0.808, 0.513, 6.973], [7.405, 8.566, 5.289], [7.84, 1.111, 0.849], [6.335, 10.671, 2.048], [8.355, 7.416, 1.435], [4.233, 11.027, 3.449], [7.809, 5.321, 0.145], [9.607, 2.757, 5.532], [8.881, 9.633, 2.711], [9.1, 6.624, 8.797], [9.909, 1.329, 2.673], [0.842, 2.491, 10.458], [0.778, 9.44, 2.419], [1.368, 2.724, 3.351], [10.471, 10.778, 0.387], [5.446, 5.931, 1.721], [8.609, 9.384, 7.548], [8.205, 3.472, 9.165], [0.949, 8.531, 0.03], [3.296, 8.391, 9.575], [3.503, 1.118, 8.51], [5.982, 1.634, 10.13], [0.882, 5.417, 9.42], [4.94, 2.996, 4.592], [10.555, 6.513, 0.437], [2.61, 3.53, 8.53], [0.266, 6.985, 7.491], [0.245, 3.252, 7.761], [7.205, 6.784, 7.092], [10.586, 8.664, 5.535], [3.86, 3.827, 2.614], [2.926, 9.851, 7.358], [9.382, 8.641, 10.414], [5.518, 10.18, 8.999], [5.64, 0.007, 6.236], [3.057, 5.955, 7.411], [6.365, 7.89, 2.893], [7.29, 3.683, 4.844], [2.987, 1.27, 5.227], [5.848, 4.071, 10.225], [10.264, 7.311, 2.955], [3.428, 2.944, 10.877], [1.801, 10.876, 9.852], [11.007, 9.294, 8.619], [9.482, 3.4, 0.861], [2.036, 9.422, 5.048], [5.221, 2.786, 7.109]], "Ta": [[6.62, 7.054, 0.748], [5.889, 7.528, 5.839], [5.061, 9.343, 2.692], [9.809, 10.446, 9.712], [8.305, 0.404, 2.583], [1.83, 4.157, 10.498], [9.11, 4.484, 4.96], [3.561, 10.25, 9.193]], "Zr": [[8.303, 7.692, 3.603], [1.217, 4.677, 3.975], [2.067, 10.102, 0.859], [6.001, 4.449, 3.427], [9.211, 7.542, 6.894], [0.875, 8.179, 3.955], [3.742, 10.502, 5.497], [4.575, 4.315, 0.78], [0.903, 9.65, 6.815], [1.386, 1.636, 8.56], [4.63, 2.752, 9.066], [10.273, 8.593, 1.236], [7.425, 5.403, 8.759], [4.213, 6.731, 8.924], [6.211, 10.846, 10.983], [7.073, 10.545, 7.712], [0.315, 2.273, 1.589], [9.416, 5.343, 1.529], [9.345, 2.693, 7.547], [6.392, 1.858, 5.593], [1.18, 5.06, 7.29], [7.56, 3.038, 0.036], [10.941, 7.329, 9.594], [4.281, 4.461, 6.337], [3.227, 1.897, 3.387]]}}, "structure_relaxed_by_dft": {"cubic_cell_side_angstrom": 10.969, "positions_angstrom": {"O": [[7.924, 10.774, 9.599], [10.268, 4.347, 3.221], [6.056, 6.786, 9.846], [4.885, 8.001, 7.256], [4.088, 10.668, 0.054], [2.001, 0.919, 1.705], [7.706, 1.369, 7.085], [10.131, 1.167, 8.785], [2.006, 6.444, 3.565], [0.109, 5.148, 5.385], [8.817, 6.414, 5.08], [7.384, 0.963, 4.106], [3.432, 8.78, 1.875], [7.902, 5.355, 3.086], [2.389, 4.135, 5.542], [5.223, 5.754, 5.047], [4.741, 8.693, 4.577], [5.859, 8.71, 0.594], [1.115, 4.246, 1.224], [6.132, 3.293, 1.803], [3.309, 5.516, 10.508], [8.911, 4.691, 6.954], [5.259, 4.998, 8.038], [0.758, 0.515, 6.888], [7.354, 8.496, 5.278], [7.799, 1.115, 0.86], [6.33, 10.581, 2.061], [8.338, 7.357, 1.437], [4.185, 10.905, 3.425], [7.754, 5.297, 0.151], [9.614, 2.719, 5.495], [8.894, 9.567, 2.721], [8.999, 6.669, 8.817], [9.827, 1.341, 2.717], [0.826, 2.491, 10.332], [0.815, 9.349, 2.424], [1.278, 2.564, 3.348], [10.545, 10.935, 0.471], [5.403, 5.867, 1.756], [8.59, 9.28, 7.453], [8.036, 3.473, 9.079], [0.93, 8.524, 0.006], [3.275, 8.362, 9.555], [3.521, 1.144, 8.455], [5.959, 1.663, 10.076], [0.833, 5.426, 9.294], [4.926, 2.978, 4.522], [10.507, 6.499, 0.382], [2.627, 3.567, 8.453], [0.227, 7.042, 7.406], [0.306, 3.244, 7.64], [7.102, 6.647, 7.061], [10.464, 8.573, 5.41], [3.529, 3.871, 2.71], [2.837, 9.8, 7.347], [9.312, 8.741, 10.432], [5.535, 10.12, 8.962], [5.631, 10.941, 6.211], [3.012, 5.964, 7.299], [6.36, 7.792, 2.893], [7.278, 3.707, 4.931], [2.994, 1.205, 5.257], [5.734, 4.107, 10.312], [10.251, 7.175, 2.918], [3.358, 2.941, 10.814], [1.819, 10.852, 9.807], [10.963, 9.34, 8.621], [9.394, 3.352, 0.818], [2.023, 9.294, 5.05], [5.149, 2.727, 7.05]], "Ta": [[6.59, 6.981, 0.784], [5.832, 7.463, 5.801], [5.023, 9.253, 2.658], [9.854, 10.507, 9.747], [8.247, 0.386, 2.595], [1.753, 4.168, 10.401], [9.158, 4.437, 4.895], [3.575, 10.23, 9.12]], "Zr": [[8.302, 7.682, 3.583], [1.35, 4.59, 3.777], [2.098, 10.037, 0.838], [6.041, 4.454, 3.46], [9.109, 7.423, 6.818], [0.928, 8.042, 3.92], [3.734, 10.366, 5.507], [4.393, 4.278, 0.919], [0.796, 9.579, 6.738], [1.425, 1.639, 8.444], [4.631, 2.861, 9.04], [10.256, 8.515, 1.256], [7.352, 5.42, 8.789], [4.131, 6.694, 8.894], [6.212, 10.801, 10.917], [7.102, 10.491, 7.674], [0.275, 2.137, 1.542], [9.431, 5.282, 1.512], [9.309, 2.724, 7.51], [6.326, 1.842, 5.579], [1.144, 5.07, 7.157], [7.44, 3.038, 0.064], [10.848, 7.347, 9.508], [4.21, 4.389, 6.293], [3.163, 1.833, 3.407]]}}, "run_times": ["melt and quench on the learned potential PET-MAD-S 1.6 (with VASP's single points, to correct its pressure), 6 runs (96 to 103 atoms): 7,500 to 8,504 s each on 4 vCPUs (AMD EPYC).", "r²SCAN+rVV10 relaxation in VASP, 6 runs (96 to 103 atoms): 340 to 1,316 s each on 16 vCPUs (AMD EPYC, Intel Xeon).", "r²SCAN response to a field in VASP, 4 runs (96 to 103 atoms): 959 to 1,357 s each on 16 vCPUs (Intel Xeon).", "r²SCAN+rVV10 force constants in VASP, 4 runs (96 to 103 atoms): 494 to 808 s each on 16 vCPUs (AMD EPYC).", "r²SCAN+rVV10 elastic constants in VASP, 6 runs (96 to 103 atoms): 800 to 1,201 s each on 16 vCPUs (AMD EPYC, Intel Xeon).", "HSE06 levels in VASP, 4 runs (96 to 103 atoms): 168 to 245 s each on 16 vCPUs (Intel Xeon).", "r²SCAN optical spectrum in VASP, 4 runs (96 to 103 atoms): 633 to 1,052 s each on 16 vCPUs (AMD EPYC, Intel Xeon)."]}